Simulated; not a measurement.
{"formula": "Ca2BrClF2", "space_group": "P4mm", "property": "electric field gradients and quadrupole couplings", "method": {"name": "r²SCAN+rVV10", "program": "dft", "known_error": "In our tests on 74 crystals, 83 quadrupole couplings of various elements lay typically 10% from the measured ones, and within 25% four times in five, though small ones can be far off."}, "notes": ["The gradients are for atoms at rest. Vzz is the tensor's principal value of largest size. A coupling is the size of eQVzz/h, for the isotope's tabulated quadrupole moment Q (Stone, IAEA, INDC(NDS)-0833, 2021). A site's number counts its element's sites in the structure's order.", "The remaining notes are on the crystal's structure and ground state.", "The gap of a halide in r²SCAN+rVV10 is typically 25 to 35% too narrow, by our tests."], "caution": "The crystal's structure or ground state is in some doubt; see the notes after the results.", "values": {"sites": {"Ca1": {"Vzz_1e21_V_per_m2": 1.15, "asymmetry": 0.0, "isotope": "43Ca", "quadrupole_coupling_size_MHz": 1.14, "highest_NQR_line_MHz": 0.244}, "Ca2": {"Vzz_1e21_V_per_m2": 1.36, "asymmetry": 0.0, "isotope": "43Ca", "quadrupole_coupling_size_MHz": 1.34, "highest_NQR_line_MHz": 0.288}, "Br": {"Vzz_1e21_V_per_m2": -2.69, "asymmetry": 0.0, "isotope": "79Br", "quadrupole_coupling_size_MHz": 20.1, "highest_NQR_line_MHz": 10.1}, "Cl": {"Vzz_1e21_V_per_m2": -4.41, "asymmetry": 0.0, "Vzz_axis": "along c", "isotope": "35Cl", "quadrupole_coupling_size_MHz": 8.72, "highest_NQR_line_MHz": 4.36}, "F": {"Vzz_1e21_V_per_m2": 0.65, "asymmetry": 0.63}}}, "structure": {"cell": {"a": 3.849, "c": 7.374}, "sites": [["Ca", "1a", 0, 0, 0], ["Ca", "1b", 0.5, 0.5, 0.3581], ["Br", "1a", 0, 0, 0.5437], ["Cl", "1b", 0.5, 0.5, 0.8558], ["F", "2c", 0.5, 0, 0.1845]], "relaxed_in": "r²SCAN+rVV10", "starting_structure": "a calculated one, made by putting other elements into a structure from the Materials Project or the Crystallography Open Database and relaxing it with the learned potential PET-OMat"}, "ground_state": {"method": "r²SCAN+rVV10", "program": "dft", "energy_above_hull_meV_per_atom": 6, "magnetic_order": "none"}, "notes_on_the_results": {"notes": ["By Löwdin's projections, Cl's p orbital along the axis of Vzz holds 1.89 electrons, and the two across it 1.83 each on average. These counts move charge from anions to cations, so they compare only between sites with like neighbours, and to about 0.03 electron. In our tests an imbalance of under 0.2 electron followed the gradient poorly.", "The remaining notes are on the crystal's structure and ground state.", "The crystal's strongest bonds, judged by their lengths, formed layers before its relaxation, and now form a three-dimensional network."]}, "run_times": {"this_property": ["r²SCAN+rVV10 single point with electric field gradients (6 atoms, 384 k-points): 13 s on 4 vCPUs (Intel Xeon).", "r²SCAN+rVV10 single point (6 atoms, 384 k-points): 15 s on 4 vCPUs (Intel Xeon).", "Together these used 1.9 vCPU-minutes."]}}